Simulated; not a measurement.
{"title": "SiH₂Cl₂(g) → SiH₂Cl* + Cl*, at an atom of a step's edge and a top atom bonded to it (bare Si and bare C) on otherwise H-covered 4H-SiC(000-1) with bilayer steps", "sort": "dissociative adsorption", "process": "epitaxy on 4H-SiC from the vapour, or its doping, pretreatment or contamination", "equation": "SiH₂Cl₂(g) → SiH₂Cl* + Cl*", "surface": "H-covered 4H-SiC(000-1) with bilayer steps: the face that ends in C, with a strip of the top bilayer, four zigzag chains wide, that runs along ⟨11-20⟩ and repeats every eight. The slab is two atomic layers thinner between the strips. The site is at the edge that ends in atoms with one dangling bond each. At the other edge, a top atom of Si is bonded to the lower terrace, and one of C bears two H. The terraces are far narrower than an off-axis wafer's, and only one of the polytype's two sorts of bilayer is on top. Each dangling bond bears H, except at the reacting site. The site is an atom of a step's edge and a top atom bonded to it (Si and C), which are bare. What it costs to uncover a site isn't counted. In the equation, * marks a group on the surface.", "molecules": ["dichlorosilane"], "series": [{"series": "dissociative adsorption, as the site changes (reaction: SiH₂Cl₂(g) → SiH₂Cl* + Cl*; crystal: 4H-SiC; face: (000-1) with bilayer steps; cover of the other sites: H)", "what_changes": "the site", "here": "at an atom of a step's edge and a top atom bonded to it (bare Si and bare C)"}, {"series": "dissociative adsorption, as the reaction changes (crystal: 4H-SiC; face: (000-1) with bilayer steps; cover of the other sites: H; at an atom of a step's edge and a top atom bonded to it (bare Si and bare C))", "what_changes": "the reaction", "here": "SiH₂Cl₂(g) → SiH₂Cl* + Cl*"}, {"series": "dissociative adsorption, as the face changes (reaction: SiH₂Cl₂(g) → SiH₂Cl* + Cl*; crystal: 4H-SiC; cover of the other sites: H; site: an atom of a step's edge and a top atom bonded to it)", "what_changes": "the face", "here": "(000-1) with bilayer steps, at an atom of a step's edge and a top atom bonded to it (bare Si and bare C)"}], "method": {"slab": "The slab has 6 atomic layers, and was built at the bulk's r²SCAN+rVV10 lattice constants. Its lowest two layers are held, as is the underside's ending of H. The top's reconstruction and cover were chosen, and weren't tested against others. For this record DFT relaxed all but the 96 held atoms of the slab's 230 (Si₈₀C₈₀H₇₀), in a periodic cell of 12.30 by 21.30 Å at 90° (2.62 nm²) that is 25 Å high.", "dft": "Plane-wave PAW DFT in our DFT code, with a cutoff of 510 eV (around which the plane waves fade out), the single k-point (0.25, 0.25), Gaussian smearing of 0.02 eV and a dipole correction. Each gas is one molecule in a box, at the same cutoff. Structures were converged on r²SCAN+rVV10's own forces, to 0.03 eV/Å unless a doubt says otherwise, by our optimiser, in which a learned potential only chooses the next point. Each energy is then a single point with a search for lower electronic states, magnetic ones included. The values in HSE06-D3(BJ), rev-vdW-DF2, RPBE and ωB97M-V are such single points on r²SCAN+rVV10's structures, and not those methods' own minima or saddles. RPBE has no dispersion term, so can put a state that dispersion binds, as it does a large adsorbed molecule, far too high.", "search": "Paths were searched with the potential PET-MAD (PET-MAD-S 1.6, learned from r²SCAN without spin), with D3(BJ) added. From 2 choices of reacting atoms it relaxed 80 poses with the bonds half made, tried to climb from 7 of them to saddles, and drove the bonds from 10 other starts, and found 6 paths, repeats included. The choices were of these sorts: SiH₂Cl goes to the Si atom and Cl to the C atom; SiH₂Cl goes to the C atom and Cl to the Si atom. One of the lowest paths was then tried in DFT. A lower path, or another reaction altogether, may exist. Any barrier between the gas and the path's start wasn't searched for in DFT.", "zero_point_terms": "They are harmonic, from the vibrations of 15 atoms at and around the reacting bonds, with all the others held. Each is for r²SCAN+rVV10's own states, and needn't suit a method whose value is between others."}, "known_errors": ["This sort of step missed our check against measurements. Against 3 measured activation energies of hydrides' and HCl's sticking on Si(001) and Ge(001), with zero-point terms added and the lowest of our mechanisms for each, r²SCAN+rVV10 was off by 0.33 eV on average (98% of their mean size), and too low in each. On the same structures the error was 0.26 eV (77%) in HSE06-D3(BJ), 0.21 eV (62%) in rev-vdW-DF2, 0.19 eV (57%) in RPBE. An apparent activation energy of sticking is only a rough measure of the saddle's energy from the gas.", "In 94 random steps of this kind, a second search with two to four times the tries found a path more than 0.1 eV lower, or one with no barrier, in 6, where barriers averaged 1.0 eV. Six slower ones hadn't ended, and neither search can find a mechanism that wasn't among its routes.", "On our structures, mostly of non-metals, VASP's single points repeated 133 of r²SCAN+rVV10's barriers to 0.008 eV on average (1% of their mean size), and 159 reaction energies to 0.012 eV (1%). A finer k-mesh moved such values by under 0.01 eV on average (under 1%), and by 0.17 eV at most.", "Energies are electronic ones, extrapolated to no smearing, with no zero-point, thermal or entropy terms and no spin–orbit coupling. They hold for this slab and coverage, and the slab's size wasn't varied for this case."], "reacting_bonds": {"site_and_mechanism": "SiH₂Cl goes to the C atom and Cl to the Si atom", "bonds_to_form": ["Si231–C2", "Cl232–Si19"], "bonds_to_break": ["Si231–Cl232"]}, "outcome": "No barrier was found along this path. DFT followed it downhill to the reacted state. It starts 0.35 eV below the reactants apart, with the gas's nearest atom 2.6 Å from one of the surface's. The gas can also stay whole, as the adsorbed complex, and the barrier from that is unknown.", "values": [{"quantity": "barrier from the path's start to its end", "definition": "No saddle was found, in r²SCAN+rVV10. The other methods didn't test that.", "eV": {"r²SCAN+rVV10": 0.0}}, {"quantity": "adsorption energy", "definition": "The energy of the adsorbed complex less that of the reactants apart. It's negative where the gas binds, before it reacts. Only places near the reacting sites were searched.", "eV": {"r²SCAN+rVV10": -0.49, "HSE06-D3(BJ)": -0.68, "rev-vdW-DF2": -0.47, "RPBE": 0.21, "ωB97M-V": -0.56}, "agreement": "The slab's 4 methods with dispersion agree on the sign, and span 0.21 eV, or 43% of r²SCAN+rVV10's value. RPBE, without dispersion, has the opposite sign to r²SCAN+rVV10.", "zero_point_term_to_add_eV": {"r²SCAN+rVV10": 0.01}}, {"quantity": "reaction energy", "definition": "The energy of the path's end less that of the reactants apart. It's negative where the step releases energy. The product is the minimum in which this path ends, and may not be the lowest.", "eV": {"r²SCAN+rVV10": -3.37, "HSE06-D3(BJ)": -3.65, "rev-vdW-DF2": -3.19, "RPBE": -2.16, "ωB97M-V": -3.58}, "agreement": "The slab's 4 methods with dispersion agree on the sign, and span 0.46 eV, or 14% of r²SCAN+rVV10's value. RPBE, without dispersion, has the same sign as r²SCAN+rVV10.", "zero_point_term_to_add_eV": {"r²SCAN+rVV10": 0.06}}], "states": {"about": "All of these are r²SCAN+rVV10's, unless a key names another method. An atom's number is its place in the cell, and a bonded neighbour is any atom within about 1.3 times the sum of the covalent radii, which at a saddle can be a mere contact. Energies count from the surface before the step, with any arriving gas far away. Stiff vibrations are the harmonic ones above 1300 cm⁻¹, of the atoms around the reacting bonds alone. A slab's gap and edges are those of the whole thin slab at its k-points, surface states and underside included, so they aren't the material's own. Those points omit Γ, so they can overstate even the slab's gap, and serve only to compare states. Where a molecule has no bound empty level, its LUMO is a state of its box. The dipole is the whole cell's, and is positive where its positive end is on top.", "in_order": [{"state": "the surface before the step", "is": "a minimum", "stiff_vibrations_per_cm": [2124, 3048], "bonded_neighbours_Å": {"C2": "Si19 1.74, Si18 1.82, Si22 1.85", "Si19": "C2 1.74, C3 1.83, C47 1.83"}, "bader_charges_e": {"C2": -2.78, "Si19": 2.72}, "gap_eV": {"r²SCAN+rVV10": 2.13, "HSE06-D3(BJ)": 2.8}, "band_edges_from_the_vacuum_eV": {"r²SCAN+rVV10": {"highest_filled": -4.41, "lowest_empty": -2.27}, "HSE06-D3(BJ)": {"highest_filled": -4.8, "lowest_empty": -2.0}}, "dipole_e_Å": 2.28}, {"state": "the arriving gas", "is": "a molecule of SiH₂Cl₂", "lengths_Å": {"Si231–Cl232": 2.04}, "stiff_vibrations_per_cm": [2268, 2280], "bonded_neighbours_Å": {"Si231": "H234 1.47, H235 1.47, Cl232 2.04, Cl233 2.04", "Cl232": "Si231 2.04"}, "bader_charges_e": {"Si231": 2.91, "Cl232": -0.78}, "homo_lumo_gap_eV": {"r²SCAN+rVV10": 7.38, "HSE06-D3(BJ)": 8.03}}, {"state": "the adsorbed complex", "is": "a minimum off the path, the lowest that was found with the gas whole, which may lie at another site", "energy_eV": -0.49, "lengths_Å": {"Si231–Cl232": 2.04, "H235–Si19": 2.09, "Si231–Si19": 3.26}, "stiff_vibrations_per_cm": [2050, 2066, 2332, 3042], "bonded_neighbours_Å": {"Si19": "C2 1.74, C3 1.83, C47 1.84", "Si231": "H234 1.46, H235 1.50, Cl232 2.04, Cl233 2.05", "Cl232": "Si231 2.04", "H235": "Si231 1.50"}, "bader_charges_e": {"Si19": 2.74, "Si231": 2.88, "Cl232": -0.78, "H235": -0.7, "sum over the atoms from the gas": -0.02}, "gap_eV": {"r²SCAN+rVV10": 2.27, "HSE06-D3(BJ)": 2.9}, "dipole_e_Å": 2.29}, {"state": "the path's start", "is": "no minimum, but the point from which DFT's free relaxation began, as the potential's search placed it", "energy_eV": -0.35, "lengths_Å": {"Si231–C2": 3.55, "Cl232–Si19": 4.12, "Si231–Cl232": 2.05}}, {"state": "the path's end", "is": "a minimum", "energy_eV": -3.37, "lengths_Å": {"Si231–C2": 1.85, "Cl232–Si19": 2.11, "Si231–Cl232": 3.48}, "stiff_vibrations_per_cm": [2168, 2221, 2237, 3048], "bonded_neighbours_Å": {"C2": "Si231 1.85, Si19 1.87, Si18 1.90, Si22 1.90", "Si19": "C3 1.85, C2 1.87, C47 1.88, Cl232 2.11", "Si231": "H235 1.48, H234 1.48, C2 1.85, Cl233 2.08", "Cl232": "Si19 2.11"}, "bader_charges_e": {"C2": -2.89, "Si19": 2.91, "Si231": 2.86, "Cl232": -0.8, "sum over the atoms from the gas": -0.11}, "gap_eV": {"r²SCAN+rVV10": 3.29, "HSE06-D3(BJ)": 3.89}, "dipole_e_Å": 2.01}]}, "structures": {"about": "Positions in Å of the reacting groups and the atoms that hold them, with the vacuum along +z. The slab is periodic in its plane, so two bonded atoms may be printed a cell apart. The minima and saddles are r²SCAN+rVV10's.", "the path's start": "C2 4.61 9.73 13.18; C3 7.69 9.73 13.12; Si18 3.11 8.89 12.54; Si19 6.09 9.19 12.43; Si22 4.61 11.48 12.57; C47 6.16 8.87 10.63; Si231 4.72 9.80 16.73; Cl232 6.09 8.30 16.46; Cl233 4.40 9.98 18.75; H234 5.30 11.08 16.27; H235 3.44 9.45 16.11", "the path's end": "C2 4.60 9.75 13.19; C3 7.70 9.75 13.11; Si18 3.07 8.87 12.50; Si19 6.15 8.92 12.55; Si22 4.61 11.53 12.53; C47 6.14 8.86 10.67; Si231 4.38 9.66 15.03; Cl232 6.16 7.05 13.55; Cl233 6.06 10.09 16.18; H234 3.38 10.65 15.51; H235 3.93 8.31 15.46"}, "run_times": ["relaxations with the learned potential PET-MAD and D3(BJ) (230 atoms): 66 s on 8 vCPUs (AMD EPYC).", "search for the step's paths with the learned potential PET-MAD and D3(BJ) (235 atoms): 6,278 s on 16 vCPUs (AMD EPYC).", "r²SCAN+rVV10 relaxation in our DFT code, with the learned potential PET-MAD choosing the steps, 4 runs (230 to 235 atoms): 87 to 364 s each on 16 vCPUs (AMD EPYC, Intel Xeon).", "r²SCAN+rVV10 single point in our DFT code, with a search for lower electronic states, 6 runs (230 to 235 atoms): 163 to 225 s each on 16 vCPUs (AMD EPYC).", "r²SCAN+rVV10 relaxation of a molecule in our DFT code, with the learned potential PET-MAD choosing the steps (5 atoms): 17 s on 8 vCPUs (AMD EPYC).", "r²SCAN+rVV10 single point of a molecule in our DFT code, with a search for lower electronic states (5 atoms): 21 s on 8 vCPUs (AMD EPYC).", "r²SCAN+rVV10 search for saddles and their ends in our DFT code, with the learned potential PET-MAD choosing the steps (235 atoms): 344 s on 16 vCPUs (AMD EPYC).", "rev-vdW-DF2 single point of a molecule in our DFT code, with a search for lower electronic states (5 atoms): 11 s on 8 vCPUs (AMD EPYC).", "RPBE single point of a molecule in our DFT code, with a search for lower electronic states (5 atoms): 7 s on 8 vCPUs (AMD EPYC).", "HSE06-D3(BJ) single point of a molecule in our DFT code, with a search for lower electronic states (5 atoms): 16 s on 8 vCPUs (AMD EPYC).", "ωB97M-V single point of a molecule in our DFT code, with a search for lower electronic states (5 atoms): 42 s on 8 vCPUs (AMD EPYC).", "rev-vdW-DF2 single point in our DFT code, with a search for lower electronic states (230 atoms): 135 s on 16 vCPUs (AMD EPYC).", "RPBE single point in our DFT code, with a search for lower electronic states (230 atoms): 126 s on 16 vCPUs (Intel Xeon).", "HSE06-D3(BJ) single point in our DFT code, with a search for lower electronic states (230 atoms): 30 s on one H200.", "ωB97M-V single point in our DFT code, with a search for lower electronic states (230 atoms): 111 s on one H200.", "rev-vdW-DF2 single points on 2 structures in our DFT code, with a search for lower electronic states (235 atoms): 196 s on 16 vCPUs (AMD EPYC).", "RPBE single points on 2 structures in our DFT code, with a search for lower electronic states (235 atoms): 169 s on 16 vCPUs (AMD EPYC).", "HSE06-D3(BJ) single points on 2 structures in our DFT code, with a search for lower electronic states (235 atoms): 49 s on one H200.", "ωB97M-V single points on 2 structures in our DFT code, with a search for lower electronic states (235 atoms): 172 s on one H200.", "r²SCAN+rVV10 force constants by finite differences in our DFT code, 3 runs (230 to 235 atoms): 950 to 2,053 s each on 16 vCPUs (AMD EPYC).", "r²SCAN+rVV10 force constants by finite differences in our DFT code (5 atoms): 58 s on 8 vCPUs (AMD EPYC)."]}